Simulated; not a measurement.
{"material": "LaAuCd", "space_group": "P-62m (189)", "method": "Plane-wave PAW DFT in our DFT code, on a perfect, fully ordered crystal, which may really be disordered, or stable only at another pressure or temperature. The main method, r²SCAN, relaxed it at 0 K within its space group, and searched its primitive cell for a lower electronic or magnetic state. Its Fermi surface is in r²SCAN, PBEsol, LAK (the meta-GGA of Lebeda, Aschebrock and Kümmel), HSE06 and r²SCAN with spin–orbit coupling, all from that structure and any moments, with no further search. Spin–orbit coupling is left out unless it's named. The interpolated bands were cut into sheets at a row of energies, for a thermal mean at 295 K, and Chambers's formula was summed over the electrons' semiclassical orbits on them, without magnetic breakdown. Except in any section on phonons, the scattering isn't calculated. Every state is assumed to have either the same mean free path λ or the same relaxation time, whose size then cancels from the weak-field Hall coefficient. In r²SCAN with spin–orbit coupling the sheets are the program's coarser ones, since the run with the usual ones failed. The Hall tensors for assumed scattering in r²SCAN with spin–orbit coupling, at 295 K, and any bands' parts of them, come instead from further runs, in which our own code summed the weak-field limit of Chambers's formula over the sheets' triangles, with no orbits. Those sheets were cut at the usual accuracy, though in r²SCAN with spin–orbit coupling without the program's optional refinement.", "definitions": "The Hall tensor R is that of E = (R B) × J, and is negative for electrons. Its mean is a third of its trace. The Hall density is 1/|eR|, from that mean, and counts the carriers only for a single round pocket. ρλ is the resistivity times an equal path, and its mean is that of the mean conductivity. The Hall mobility is the size of the mean R over the mean resistivity, so in an anisotropic metal it mixes directions. It's left out where the anisotropy is extreme, or puts it above the mobility for every choice of axes. The ballistic conductance is per area of the named plane. x lies along a, y in the plane of a and b, and z at right angles to both.", "tests": "Our tests, as shares of a Hall tensor's largest component (or of 0.5e-10 m³/C, if that is more), for assumed scattering: in the main method, finer meshes and sheets moved about 4,000 metals' tensors at 0 K by a median 0.3%, about one in 100 by over 10%, and the worst by 56%. Our own sum over the triangles stands in for the orbits where the usual sheets failed, where ρλ differs over tenfold between directions, or where the tensors at 0 and 295 K lie very far apart. In PBEsol, VASP with BoltzTraP2 repeated 131 cells of up to 8 atoms within a median 2.5% for equal paths and 5% for equal times, though a tenth were over about 20% off, and the worst 73%. The finer settings moved the mean transverse magnetoresistance at 100 T nm by a median 0.3% of itself and up to 20%, where it's over 0.001%. HSE06's k-mesh is twice as coarse as the others', and neither it nor the phonons' meshes were tested.", "lab_check": "Our Hall coefficients missed their lab check, which was fixed beforehand for equal paths. In 15 nonmagnetic compounds at room temperature, two of them silicides and none an aluminide, the main method's differed from the measured ones by a median 59%, with one sign wrong, and 5 of 14 elements' signs were wrong too. For equal times the compounds' differed by 57%, with no sign wrong. With the phonons' own scattering they differed by 39%, with no sign wrong, in the 14 that gave a value. Most of the measurements are of films or were read off figures, and three doubtful ones were left out. Other studies of three of our worst misses, which we looked for only afterwards, differ from those used by up to tenfold and lie nearer to ours, so these figures may overstate our errors up to twofold.", "doubts": ["Some of these results are doubtful; see the notes after them."], "with_the_phonons'_scattering": "Its phonons weren't calculated, so its stability is unchecked too.", "Hall_coefficient_at_295_K_for_assumed_scattering_1e-10_m3_C": {"r²SCAN": {"equal_mean_free_paths": {"field along a": -0.101, "field along c": 2.26, "mean": 0.685}, "equal_relaxation_times": {"field along a": 1.15, "field along c": 7.42, "mean": 3.24}}, "PBEsol": {"equal_mean_free_paths": {"field along a": -0.136, "field along c": 2.19, "mean": 0.64}, "equal_relaxation_times": {"field along a": 1.36, "field along c": 8.58, "mean": 3.77}}, "LAK": {"equal_mean_free_paths": {"field along a": -0.215, "field along c": 2.61, "mean": 0.727}, "equal_relaxation_times": {"field along a": 1.15, "field along c": 7.76, "mean": 3.35}}, "HSE06": {"equal_mean_free_paths": {"field along a": 0.468, "field along c": 4.47, "mean": 1.8}, "equal_relaxation_times": {"field along a": 1.86, "field along c": 8.67, "mean": 4.13}}, "r²SCAN with spin–orbit coupling": {"equal_mean_free_paths": {"field along a": 0.557, "field along c": 2.91, "mean": 1.34}, "equal_relaxation_times": {"field along a": 1.88, "field along c": 8.49, "mean": 4.08}}}, "its_mean_for_equal_paths": {"sign": "All 5 methods with a value have it positive, though they share that assumption.", "range_across_methods_1e-10_m3_C": 1.16, "as_percent_of_their_mean_size": 110.0}, "from_that_mean": {"r²SCAN": {"sign": "as of holes", "Hall_density_1e22_per_cm3": 9.11, "Hall_density_per_atom": 2.3, "Hall_mobility_for_each_nm_of_path_cm2_V_s": 0.441}, "PBEsol": {"sign": "as of holes", "Hall_density_1e22_per_cm3": 9.75, "Hall_density_per_atom": 2.46, "Hall_mobility_for_each_nm_of_path_cm2_V_s": 0.401}, "LAK": {"sign": "as of holes", "Hall_density_1e22_per_cm3": 8.58, "Hall_density_per_atom": 2.17, "Hall_mobility_for_each_nm_of_path_cm2_V_s": 0.466}, "HSE06": {"sign": "as of holes", "Hall_density_1e22_per_cm3": 3.46, "Hall_density_per_atom": 0.873, "Hall_mobility_for_each_nm_of_path_cm2_V_s": 1.16}, "r²SCAN with spin–orbit coupling": {"sign": "as of holes", "Hall_density_1e22_per_cm3": 4.65, "Hall_density_per_atom": 1.17, "Hall_mobility_for_each_nm_of_path_cm2_V_s": 0.757}}, "by_band_in_r²SCAN_for_equal_paths": {"about": "The bands near the Fermi level, upwards in energy, but for those with next to no part. Two that a screw axis sticks together on a face of the zone count as one.", "bands": [{"percent_of_the_conductivity": 5.1, "part_of_the_mean_Hall_coefficient_1e-10_m3_C": 1.12}, {"percent_of_the_conductivity": 22.2, "part_of_the_mean_Hall_coefficient_1e-10_m3_C": 1.32}, {"percent_of_the_conductivity": 18.2, "part_of_the_mean_Hall_coefficient_1e-10_m3_C": 0.296}, {"percent_of_the_conductivity": 22.9, "part_of_the_mean_Hall_coefficient_1e-10_m3_C": 0.439}, {"percent_of_the_conductivity": 22.3, "part_of_the_mean_Hall_coefficient_1e-10_m3_C": -1.25}, {"percent_of_the_conductivity": 9.2, "part_of_the_mean_Hall_coefficient_1e-10_m3_C": -1.24}]}, "magnetoresistance": {"about": "The rise of the resistivity in a field, in % and to no finer than 0.001, for equal paths. It depends only on the field times the path. A mean is over fields and currents along x, y and z. These values have no lab check.", "transverse_mean": {"r²SCAN": {"100 T nm": 1.9, "1000 T nm": 55.0}, "PBEsol": {"100 T nm": 1.9, "1000 T nm": 58.0}, "LAK": {"100 T nm": 2.0, "1000 T nm": 55.0}, "HSE06": {"100 T nm": 1.8, "1000 T nm": 53.0}, "r²SCAN with spin–orbit coupling": {"100 T nm": 1.8, "1000 T nm": 52.0}}, "longitudinal_mean": {"r²SCAN": {"100 T nm": 0.82, "1000 T nm": 16.0}, "PBEsol": {"100 T nm": 0.85, "1000 T nm": 17.0}, "LAK": {"100 T nm": 0.91, "1000 T nm": 17.0}, "HSE06": {"100 T nm": 0.79, "1000 T nm": 16.0}, "r²SCAN with spin–orbit coupling": {"100 T nm": 0.82, "1000 T nm": 15.0}}, "in_r²SCAN_at_100_T_nm": {"field along x": {"current along x": 1.1, "current along y": 2.7, "current along z": 1.3}, "field along y": {"current along x": 2.7, "current along y": 1.1, "current along z": 1.3}, "field along z": {"current along x": 1.6, "current along y": 1.6, "current along z": 0.3}}}, "Fermi_surface": {"r²SCAN": {"rho_lambda_1e-16_ohm_m2": {"along a": 18.7, "along c": 11.6, "mean": 15.5}, "mean_speed_1e5_m_s": 4.31, "ballistic_conductance_1e15_S_m2": {"(0001)": 0.558, "(10-10)": 0.416, "(11-20)": 0.413, "(10-11)": 0.541}}, "PBEsol": {"rho_lambda_1e-16_ohm_m2": {"along a": 18.8, "along c": 12.3, "mean": 16.0}, "mean_speed_1e5_m_s": 4.0, "ballistic_conductance_1e15_S_m2": {"(0001)": 0.53, "(10-10)": 0.41, "(11-20)": 0.408, "(10-11)": 0.52}}, "LAK": {"rho_lambda_1e-16_ohm_m2": {"along a": 19.2, "along c": 11.4, "mean": 15.6}, "mean_speed_1e5_m_s": 4.29, "ballistic_conductance_1e15_S_m2": {"(0001)": 0.564, "(10-10)": 0.407, "(11-20)": 0.405, "(10-11)": 0.546}}, "HSE06": {"rho_lambda_1e-16_ohm_m2": {"along a": 19.6, "along c": 11.0, "mean": 15.5}, "mean_speed_1e5_m_s": 4.82, "ballistic_conductance_1e15_S_m2": {"(0001)": 0.574, "(10-10)": 0.4, "(11-20)": 0.399, "(10-11)": 0.557}}, "r²SCAN with spin–orbit coupling": {"rho_lambda_1e-16_ohm_m2": {"along a": 22.2, "along c": 12.6, "mean": 17.7}, "mean_speed_1e5_m_s": 4.07, "ballistic_conductance_1e15_S_m2": {"(0001)": 0.5, "(10-10)": 0.355, "(11-20)": 0.354, "(10-11)": 0.488}}}, "at_0_K": {"Hall_coefficient_1e-10_m3_C": {"r²SCAN": {"equal_mean_free_paths": {"field along a": -0.701, "field along c": 1.45, "mean": 0.017}, "equal_relaxation_times": {"field along a": 0.969, "field along c": 7.29, "mean": 3.08}}}, "largest_change_of_a_component_with_finer_meshes_and_sheets_in_r²SCAN": {"equal_mean_free_paths": {"1e-10_m3_C": 0.005, "percent_of_the_largest_component": 0.4}, "equal_relaxation_times": {"1e-10_m3_C": 0.012, "percent_of_the_largest_component": 0.2}}}, "copper_calculated_likewise": {"Hall_coefficient_at_295_K_1e-10_m3_C": {"with_the_phonons'_scattering": {"r²SCAN": -0.399, "PBEsol": -0.389, "RPBE": -0.477}, "equal_mean_free_paths": {"r²SCAN": -0.357, "PBEsol": -0.358, "LAK": -0.35, "HSE06": -0.375}, "equal_relaxation_times": {"r²SCAN": -0.452, "PBEsol": -0.453, "LAK": -0.444, "HSE06": -0.472}}, "transverse_magnetoresistance_at_100_T_nm_percent": {"r²SCAN": 0.027, "PBEsol": 0.027, "LAK": 0.027, "HSE06": 0.028}}, "structure_in_r²SCAN": {"conventional_cell": {"lengths_A": [7.9561, 7.9561, 4.141], "angles_deg": [90.0, 90.0, 120.0]}, "primitive_vectors_A": [[7.9561, 0.0, 0.0], [-3.9781, 6.8902, 0.0], [0.0, 0.0, 4.141]], "fractional_sites": [["La", 0.4083, 0.0, 0.0], ["La", 0.0, 0.4083, 0.0], ["La", 0.5917, 0.5917, 0.0], ["Au", 0.0, 0.0, 0.0], ["Au", 0.3333, 0.6667, 0.5], ["Au", 0.6667, 0.3333, 0.5], ["Cd", 0.7496, 0.0, 0.5], ["Cd", 0.0, 0.7496, 0.5], ["Cd", 0.2504, 0.2504, 0.5]]}, "notes_on_the_results": {"doubts": ["In HSE06 the program warned of a possible lower state, with a gap or unpaired spins, though true metals can get that warning too. None was searched for.", "For a field along at least one axis, the Hall coefficient's sign depends on the scattering.", "In r²SCAN its bands' parts of the mean Hall coefficient for equal paths nearly cancel, so unequal scattering could change even its sign."]}, "run_times": ["r²SCAN relaxation of the crystal, with a search for lower electronic states, in our DFT code (9 atoms): 127 s on 32 vCPUs (AMD EPYC).", "r²SCAN Fermi sheets at 295 K, with their orbits in a magnetic field, in our DFT code (9 atoms): 753 s on 16 vCPUs (Intel Xeon).", "r²SCAN Fermi sheets at 0 K, with their orbits in a magnetic field, in our DFT code, 2 runs (9 atoms): 28 to 112 s each on 16 vCPUs (AMD EPYC, AMD EPYC 9755).", "PBEsol Fermi sheets at 295 K, with their orbits in a magnetic field, in our DFT code (9 atoms): 227 s on 16 vCPUs (Intel Xeon).", "LAK Fermi sheets at 295 K, with their orbits in a magnetic field, in our DFT code (9 atoms): 334 s on 16 vCPUs (Intel Xeon).", "HSE06 Fermi sheets at 295 K, with their orbits in a magnetic field, in our DFT code (9 atoms): 213 s on 16 vCPUs (Intel Xeon).", "r²SCAN with spin–orbit coupling Fermi sheets at 295 K, with their orbits in a magnetic field, in our DFT code, in which at least one calculation stopped for want of memory: 245 s on 16 vCPUs (AMD EPYC).", "r²SCAN with spin–orbit coupling Fermi sheets at 295 K, with their orbits in a magnetic field, in our DFT code (9 atoms): 384 s on 16 vCPUs (Intel Xeon).", "r²SCAN with spin–orbit coupling Fermi sheets at 295 K, for the sum over their triangles, in our DFT code (9 atoms): 215 s on 16 vCPUs (Intel Xeon)."]}